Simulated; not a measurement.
{"title": "On NiCl₂(10-14), Al(CH₃)₃ hands one CH₃ to one Ni atom, and leaves with one of the surface's halogen atoms", "sort": "barrier of a ligand exchange", "process": "A model of a step in thermal atomic layer etching. Materials and reagents are varied systematically, so this pair needn't be a known or workable etch.", "equation": "Cl* + Al(CH₃)₃ → CH₃* + AlCl(CH₃)₂", "notation": "A star marks what is bound to the surface. Each gas is the one written molecule, though some would condense or form dimers, as those of Al and Ga do strongly.", "surface": "NiCl₂(10-14). The reacting atom is one of the top Ni atoms, chosen for its low coordination. It starts with 5 Cl as neighbours, of which no Cl is terminal. Only paths that hand the ligand to that atom were searched.", "series": [{"series": "On chlorides, heavier halides and chlorinated surfaces, Al(CH₃)₃ hands one CH₃ to a metal atom, and leaves with one of the surface's halogen atoms", "what_changes": "the surface", "here": "NiCl₂(10-14)"}, {"series": "On the (10-14) face of a dichloride of the CdCl₂ type, Al(CH₃)₃ hands one CH₃ to a metal atom, and leaves with one of the surface's halogen atoms", "what_changes": "the compound", "here": "NiCl₂"}, {"series": "On NiCl₂(10-14), a reagent hands one CH₃ to one Ni atom, and leaves with one of the surface's halogen atoms", "what_changes": "the reagent", "here": "Al(CH₃)₃"}], "method": {"slab": "The slab was cut from the crystal, at r²SCAN+rVV10's lattice, as a stoichiometric and nonpolar one whose ending the learned potential PET-MAD chose. Both its sides were relaxed in r²SCAN+rVV10 before its lowest atoms were held. Its ions start in high spin, all parallel. The searches for lower electronic states keep that order, and no Hubbard U is used. For this record DFT relaxed all but the 18 held atoms of the slab's 72 (Ni₂₄Cl₄₈), in a periodic cell of 12.48 by 12.48 Å at 112° (1.44 nm²) that is 25 Å high.", "dft": "Plane-wave PAW DFT, with a cutoff of 510 eV (around which the plane waves fade out), the Γ point alone, Gaussian smearing of 0.02 eV and a dipole correction. Each gas is one molecule in a box, at the same cutoff. Structures were converged on r²SCAN+rVV10's own forces, to 0.03 eV/Å unless a doubt says otherwise, by our optimiser, in which a learned potential only chooses the next point. Each energy is then a single point with a search for lower electronic states, magnetic ones included. The values in HSE06-D3(BJ), rev-vdW-DF2 and RPBE are such single points on r²SCAN+rVV10's structures, and not those methods' own minima or saddles. RPBE has no dispersion term, so can put a state that dispersion binds, as it does a large adsorbed molecule, far too high.", "search": "Paths were searched with the potential PET-MAD (PET-MAD-S 1.6, learned from r²SCAN without spin), with D3(BJ) added. From 48 choices of reacting atoms it relaxed 197 poses with the bonds half made, tried to climb from 37 of them to saddles, and drove the bonds from 20 other starts, and found 21 paths, repeats included. The choices were of these sorts: Al goes to a bridging Cl of the same Ni atom; Al goes to a bridging Cl that isn't bonded to that Ni atom. 2 of the lowest paths were then tried in DFT. The record gives one that runs downhill from the gas if there is one, and otherwise the lowest, preferring those without side reactions. A lower path, or another reaction altogether, may exist. Any barrier between the gas and the path's start wasn't searched for in DFT. Where a path's products lie above its saddle, it was ranked mostly by their energy in the potential. That potential was shown Mg in place of Ni, and Zn for the reacting atom. The potential also searched for deeper bound states, from about 30 starts in which the ligand had already passed. In r²SCAN+rVV10, none had a rise to the products over 0.1 eV above the path's largest.", "warnings": "The optimiser's points go through the program's interface for dynamics, which can warn of a trajectory's energy whenever the search jumps to an unrelated structure. A real change of electronic state at a given structure shows against its single point, and is then listed as a doubt."}, "known_errors": ["This sort missed our check against the temperatures at which chlorosilanes begin to exchange Cl for F on fluoride powders, which tests only an order. Over 14 cases, the path's highest point over the free reagent in r²SCAN+rVV10 put 16 of 22 like pairs (73%) in the measured order, where the mark was 75% and chance gives 50%. No other reagent or sort of surface was tested. Si(CH₃)₄, which doesn't react, lay above SiCl₄ on 5 of the 5 fluorides that have both values, where the mark was 5 of 6. No single step's measured barrier was found.", "A search with twice the effort and another seed led DFT to a highest saddle or a product over 0.1 eV lower in 8 of 28 repeated cases (by up to 1.19 eV), and to another sort of outcome in 3. On bare oxides alone, it found a lower one in 4 of 7. A finer k-mesh changed 14 cases' energies by 0.003 eV on average (0.4% of their mean size), and by at most 0.01.", "Molecules and crystals passed our check of the changes between like cases, against measured or tabulated enthalpies, which include the vibrations that these energies lack. r²SCAN+rVV10's mean errors, with their shares of the enthalpies' mean size, were 0.17 eV (5%) for 19 sublimations of halides, 0.10 eV (9%) for 13 gaseous dimers and adducts, 0.31 eV (33%) for 9 gas reactions that each exchange two to four F for Cl (half of it from InF₃ alone) and 0.33 eV (35%) for 4 reactions that form gaseous acetylacetonates. In the first two groups its values mostly lie above the enthalpies. On r²SCAN+rVV10's structures the four shares were 4, 8, 50 and 52% in HSE06-D3(BJ); 11, 10, 39 and 46% in rev-vdW-DF2; 43, 42, 41 and 53% in RPBE; 4, 5, 35 and 24% in ωB97M-V.", "Energies are electronic ones, extrapolated to no smearing, with no zero-point, thermal or entropy terms and no spin–orbit coupling. They hold for this slab and coverage, and the slab's size wasn't varied for this case."], "doubts": ["Some of these results are doubtful; see the notes after them."], "reacting_bonds": {"site_and_mechanism": "Al goes to a bridging Cl of the same Ni atom", "bonds_to_form": ["C82–Ni23", "Al73–Cl61"], "bonds_to_break": ["Al73–C82"], "bonds_free_to_break_or_stay": ["Cl61–Ni23", "Cl61–Ni24"]}, "outcome": "No saddle was found on this path. The atoms were dragged into the product's bonding, and fell out of it when they were let go. So as far as it was followed, the step needs only the rise to the products apart. The rest of the way to the gas wasn't calculated.", "values": [{"quantity": "rise with no saddle", "definition": "The energy of the products apart less that of the path's start. r²SCAN+rVV10 found no saddle on the way. The other methods didn't test for one.", "eV": {"r²SCAN+rVV10": 2.3, "HSE06-D3(BJ)": 2.41, "rev-vdW-DF2": 1.12, "RPBE": 0.01}, "agreement": "The slab's 3 methods with dispersion span 1.29 eV, or 56% of r²SCAN+rVV10's value."}, {"quantity": "largest rise", "definition": "Each method's own largest rise from one state to a later one, between the reactants and the products, among the states that it calculated. In r²SCAN+rVV10 it's from the path's start to the products apart.", "eV": {"r²SCAN+rVV10": 2.3, "HSE06-D3(BJ)": 2.41, "rev-vdW-DF2": 1.12, "RPBE": 0.07}, "agreement": "The slab's 3 methods with dispersion span 1.29 eV, or 56% of r²SCAN+rVV10's value."}, {"quantity": "adsorption energy", "definition": "The energy of the path's start less that of the reactants apart. It's negative where the gas binds. That state is a chemically bound adduct, with Al73–Cl61 formed. Only places near the reacting sites were searched.", "eV": {"r²SCAN+rVV10": -1.25, "HSE06-D3(BJ)": -1.17, "rev-vdW-DF2": -1.01, "RPBE": 0.06}, "agreement": "The slab's 3 methods with dispersion agree on the sign, and span 0.24 eV, or 19% of r²SCAN+rVV10's value. RPBE, without dispersion, has the opposite sign to r²SCAN+rVV10."}, {"quantity": "reaction energy", "definition": "The energy of the products apart less that of the reactants apart. It's negative where the step releases energy. The surface after was relaxed from this path's end, and may not be in its lowest form.", "eV": {"r²SCAN+rVV10": 1.05, "HSE06-D3(BJ)": 1.24, "rev-vdW-DF2": 0.11, "RPBE": 0.07}, "agreement": "The slab's 3 methods with dispersion agree on the sign, and span 1.13 eV, or 108% of r²SCAN+rVV10's value. RPBE, without dispersion, has the same sign as r²SCAN+rVV10."}, {"quantity": "reaction energy once the surface has settled", "definition": "The same equation's energy, with the surface after in the lowest form that a separate search found for the ligand on that atom. It was relaxed by DFT, at a cutoff of 570 eV throughout, and no path to it was calculated. This record's doubts don't cover that form. In r²SCAN+rVV10 another spin of the surface lies within 0.3 eV, which the other methods didn't calculate and may prefer. r²SCAN+rVV10 chose that product, and in rev-vdW-DF2 and RPBE the path's own is lower.", "eV": {"r²SCAN+rVV10": 0.59, "rev-vdW-DF2": 0.3, "RPBE": 0.52}, "agreement": "The slab's 2 methods with dispersion agree on the sign, and span 0.29 eV, or 49% of r²SCAN+rVV10's value. RPBE, without dispersion, has the same sign as r²SCAN+rVV10."}], "notes": ["DFT also converged a saddle of a proposed path, at -0.23 eV from the reactants apart, which isn't on the path that is given."], "states": {"about": "All of these are r²SCAN+rVV10's, unless a key names another method. An atom's number is its place in the cell, and a bonded neighbour is any atom within about 1.3 times the sum of the covalent radii, which at a saddle can be a mere contact. Energies count from the surface before the step, with any arriving gas far away. Stiff vibrations are the harmonic ones above 1300 cm⁻¹, of the atoms around the reacting bonds alone. Atoms' moments are Hirshfeld's. A slab's gap and edges are those of the whole thin slab at its k-points, surface states and underside included, so they aren't the material's own. Where a molecule has no bound empty level, its LUMO is a state of its box. The dipole is the whole cell's, and is positive where its positive end is on top.", "in_order": [{"state": "the surface before the step", "is": "a minimum", "lengths_Å": {"Cl61–Ni23": 2.3, "Cl61–Ni24": 2.3}, "bonded_neighbours_Å": {"Ni23": "Cl66 2.30, Cl61 2.30, Cl48 2.32, Cl57 2.41, Cl58 2.41", "Ni24": "Cl62 2.30, Cl61 2.30, Cl59 2.33, Cl58 2.41, Cl60 2.41", "Cl61": "Ni24 2.30, Ni23 2.30"}, "bader_charges_e": {"Ni23": 1.11, "Ni24": 1.11, "Cl61": -0.57}, "moments_muB": {"cell": 48.0, "Ni23": 1.62}, "gap_eV": {"r²SCAN+rVV10": 1.77, "HSE06-D3(BJ)": 3.66}, "band_edges_from_the_vacuum_eV": {"r²SCAN+rVV10": {"highest_filled": -6.74, "lowest_empty": -4.97}, "HSE06-D3(BJ)": {"highest_filled": -7.54, "lowest_empty": -3.88}}, "dipole_e_Å": 0.0}, {"state": "the arriving gas", "is": "a molecule of AlC₃H₉", "lengths_Å": {"Al73–C82": 1.95}, "stiff_vibrations_per_cm": [1444, 1446, 3011, 3068, 3097], "bonded_neighbours_Å": {"Al73": "C82 1.95, C74 1.95, C78 1.95", "C82": "H85 1.09, H83 1.10, H84 1.10, Al73 1.95"}, "bader_charges_e": {"Al73": 2.35, "C82": -0.75}, "homo_lumo_gap_eV": {"r²SCAN+rVV10": 5.77, "HSE06-D3(BJ)": 6.42}}, {"state": "the path's start", "is": "a minimum", "energy_eV": -1.25, "lengths_Å": {"C82–Ni23": 2.39, "Al73–Cl61": 2.28, "Al73–C82": 2.01, "Cl61–Ni23": 2.43, "Cl61–Ni24": 2.43}, "stiff_vibrations_per_cm": [1426, 1443, 2978, 3041, 3104], "bonded_neighbours_Å": {"Ni23": "Cl66 2.33, Cl58 2.41, Cl48 2.42, Cl61 2.43, Cl57 2.43", "Ni24": "C78 2.32, Cl62 2.33, Cl58 2.42, Cl61 2.43, Cl60 2.44, Cl59 2.44", "Cl61": "Al73 2.28, Ni23 2.43, Ni24 2.43", "Al73": "C74 1.94, C82 2.01, C78 2.03, Cl61 2.28", "C82": "H85 1.09, H84 1.10, H83 1.10, Al73 2.01"}, "bader_charges_e": {"Ni23": 1.1, "Ni24": 1.09, "Cl61": -0.71, "Al73": 2.41, "C82": -0.76, "sum over the atoms from the gas": 0.27}, "moments_muB": {"cell": 48.0, "Ni23": 1.59}, "gap_eV": {"r²SCAN+rVV10": 1.72, "HSE06-D3(BJ)": 3.62}, "dipole_e_Å": 0.33, "other_bonds_since_the_reactants": "Ni24–C78 formed"}, {"state": "the path's end", "is": "no minimum, but the point to which the atoms were dragged", "energy_eV": 1.01, "lengths_Å": {"C82–Ni23": 1.96, "Al73–Cl61": 2.11, "Al73–C82": 5.69, "Cl61–Ni23": 5.58, "Cl61–Ni24": 5.87}}, {"state": "the surface after the step", "is": "a minimum", "lengths_Å": {"C82–Ni23": 1.96}, "stiff_vibrations_per_cm": [1415, 1442, 2997, 3106, 3155], "bonded_neighbours_Å": {"Ni23": "C82 1.96, Cl66 2.31, Cl57 2.35, Cl58 2.45, Cl48 2.48", "Ni24": "Cl62 2.23, Cl58 2.28, Cl59 2.30, Cl60 2.32", "C82": "H85 1.09, H84 1.09, H83 1.10, Ni23 1.96"}, "bader_charges_e": {"Ni23": 0.97, "Ni24": 0.98, "C82": -0.23}, "moments_muB": {"cell": 47.31, "Ni23": 1.41}, "gap_eV": {"r²SCAN+rVV10": 0.01, "HSE06-D3(BJ)": 0.62}, "band_edges_from_the_vacuum_eV": {"HSE06-D3(BJ)": {"highest_filled": -5.44, "lowest_empty": -4.82}}, "dipole_e_Å": 0.07}, {"state": "the leaving gas", "is": "a molecule of AlC₂H₆Cl", "lengths_Å": {"Al73–Cl61": 2.11}, "bonded_neighbours_Å": {"Cl61": "Al73 2.11", "Al73": "C78 1.94, C74 1.94, Cl61 2.11"}, "bader_charges_e": {"Cl61": -0.85, "Al73": 2.36}, "homo_lumo_gap_eV": {"r²SCAN+rVV10": 5.82, "HSE06-D3(BJ)": 6.49}}]}, "structures": {"about": "Positions in Å of the reacting groups and the atoms that hold them, with the vacuum along +z. The minima and saddles are r²SCAN+rVV10's. The slab is periodic in its plane, so two bonded atoms may be printed a cell apart.", "the path's start": "Ni23 9.67 2.05 13.67; Ni24 12.58 0.10 13.70; Cl48 9.73 2.13 11.26; Cl57 9.14 4.42 13.56; Cl58 12.04 2.45 13.57; Cl59 12.63 0.18 11.26; Cl60 14.98 0.48 13.56; Cl61 10.19 -0.32 13.55; Cl62 13.16 -2.16 13.79; Cl66 7.37 1.75 13.81; Al73 10.58 0.17 15.75; C74 9.78 -1.24 16.82; H75 8.70 -1.30 16.64; H76 10.20 -2.22 16.56; H77 9.92 -1.09 17.89; C78 12.59 0.19 16.01; H79 12.93 -0.79 16.33; H80 13.46 0.75 15.65; H81 12.36 0.77 16.93; C82 9.78 1.98 16.06; H83 10.45 2.21 16.90; H84 9.73 2.96 15.57; H85 8.78 1.80 16.47", "the surface after the step": "Ni23 9.57 2.13 13.74; Ni24 12.81 0.11 13.45; Cl48 9.72 2.10 11.27; Cl57 9.11 4.43 13.59; Cl58 12.01 2.24 13.58; Cl59 12.61 0.13 11.15; Cl60 15.09 0.53 13.57; Cl62 13.17 -2.04 13.94; Cl66 7.29 1.74 13.71; C82 9.72 1.78 15.66; H83 9.96 0.72 15.73; H84 10.53 2.39 16.07; H85 8.78 1.99 16.16"}, "notes_on_the_results": {"doubts": ["Another proposed path, which might be lower, came to nothing in DFT. The path has a hump, at which no saddle was found.", "In the path's end and the surface after the step the gap has closed, or nearly, so electrons have probably moved in a way that this functional and cell describe poorly.", "The program warned of the electronic state or energy of the path's end (density in vacuum).", "This path leaves the surface 0.46 eV above its lowest form, so its reaction energy, and any rise to its products, overstate what the exchange has to cost."]}, "run_times": ["search for a molecule's low forms with the learned potential OrbMol-v2, 2 runs (10 to 13 atoms): 18 to 21 s each on 8 vCPUs (AMD EPYC).", "search for the step's paths with the learned potential PET-MAD and D3(BJ) (85 atoms): 3,834 s on 16 vCPUs (AMD EPYC).", "r²SCAN+rVV10 relaxation, with the learned potential PET-MAD choosing the steps, 17 runs (72 to 85 atoms): 101 to 1,226 s each on 16 vCPUs (AMD EPYC, Intel Xeon).", "r²SCAN+rVV10 single point, with a search for lower electronic states, 19 runs (72 to 85 atoms): 77 to 426 s each on 16 vCPUs (AMD EPYC, Intel Xeon).", "r²SCAN+rVV10 relaxation of a molecule in the DFT code, with the learned potential PET-MAD choosing the steps, 3 runs (10 to 13 atoms): 36 to 59 s each on 8 vCPUs (AMD EPYC).", "r²SCAN+rVV10 single point of a molecule in the DFT code, with a search for lower electronic states, 5 runs (10 to 13 atoms): 25 to 54 s each on 8 vCPUs (AMD EPYC).", "r²SCAN+rVV10 search for saddles and their ends in the DFT code, with the learned potential PET-MAD choosing the steps (85 atoms): 11,715 s on 16 vCPUs (AMD EPYC).", "rev-vdW-DF2 single point of a molecule in the DFT code, with a search for lower electronic states, 4 runs (10 to 13 atoms): 32 to 37 s each on 8 vCPUs (AMD EPYC).", "RPBE single point of a molecule in the DFT code, with a search for lower electronic states, 4 runs (10 to 13 atoms): 11 to 22 s each on 8 vCPUs (AMD EPYC).", "HSE06-D3(BJ) single point of a molecule in the DFT code, with a search for lower electronic states, 4 runs (10 to 13 atoms): 23 to 41 s each on 8 vCPUs (AMD EPYC).", "rev-vdW-DF2 single point, with a search for lower electronic states, 3 runs (72 to 75 atoms): 44 to 92 s each on 16 vCPUs (AMD EPYC).", "RPBE single point, with a search for lower electronic states, 3 runs (72 to 75 atoms): 29 to 158 s each on 16 vCPUs (AMD EPYC).", "HSE06-D3(BJ) single point, with a search for lower electronic states, 3 runs (72 to 75 atoms): 23 to 27 s each on one H200.", "rev-vdW-DF2 single points on 2 structures in the DFT code, with a search for lower electronic states (85 atoms): 197 s on 16 vCPUs (Intel Xeon).", "RPBE single points on 2 structures in the DFT code, with a search for lower electronic states (85 atoms): 167 s on 16 vCPUs (AMD EPYC).", "HSE06-D3(BJ) single points on 2 structures in the DFT code, with a search for lower electronic states (85 atoms): 32 s on one H200.", "r²SCAN+rVV10 force constants by finite differences in the DFT code, 3 runs (72 to 85 atoms): 1,062 to 1,324 s each on 16 vCPUs (AMD EPYC, Intel Xeon).", "r²SCAN+rVV10 force constants by finite differences in the DFT code, 2 runs (10 to 13 atoms): 155 to 272 s each on 8 vCPUs (AMD EPYC, Intel Xeon).", "search for bound states with the learned potential PET-MAD and D3(BJ) (85 atoms): 251 s on 16 vCPUs (Intel Xeon).", "ωB97M-V single point, with a search for lower electronic states (72 atoms): 49 s on one H200.", "search for low forms with the learned potential PET-MAD and D3(BJ), 2 runs (75 atoms): 482 to 627 s each on 16 vCPUs (AMD EPYC).", "anneals by molecular dynamics, and relaxations with a learned potential, and not DFT (75 atoms): 56 s on one shared H100.", "r²SCAN+rVV10 relaxation of a molecule in the DFT code, with the learned potential OrbMol-v2 choosing the steps, 2 runs (10 to 13 atoms): 19 to 20 s each on 16 vCPUs (AMD EPYC).", "a run of the DFT code that needed more memory, 2 runs (10 to 13 atoms): 31 to 33 s each on 8 vCPUs (AMD EPYC).", "ωB97M-V single point of a molecule in the DFT code, with a search for lower electronic states, 2 runs (10 to 13 atoms): 17 to 19 s each on one H200."]}